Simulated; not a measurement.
{"formula": "PbBiVO5", "space_group": "P-1", "property": "spin–orbit splittings at the band edges", "method": {"name": "r²SCAN with spin–orbit coupling", "program": "dft", "known_error": "In our tests on 11 semiconductors with no atom heavier than tellurium, r²SCAN's split-off energies were typically 5% under the measured ones (in Carrier and Wei, arXiv:cond-mat/0403409), while its gaps are usually too narrow, and its spin splittings have had only one test against measurement (Sakano et al., arXiv:1205.3005)."}, "notes": ["The bands, and so the gap, were made self-consistent with spin–orbit coupling, with no atom moved.", "The crystal has an inversion, which with time reversal keeps every level twofold, so no band's spins are split.", "Coordinates of k are in the reciprocal axes of the conventional cell.", "The remaining notes are on the crystal's structure and ground state.", "With spin–orbit coupling a gap in r²SCAN is usually too narrow, so it needn't be nearer the real one than the gap without."], "structure": {"cell": {"a": 5.877, "b": 7.129, "c": 7.181, "alpha": 105.46, "beta": 111.28, "gamma": 99.47}, "sites": [["Pb", "2i", 0.1669, 0.1127, 0.3206], ["Bi", "2i", 0.4087, 0.7442, 0.9654], ["V", "2i", 0.1766, 0.6543, 0.3661], ["O", "2i", 0.0423, 0.4007, 0.2025], ["O", "2i", 0.0551, 0.2327, 0.6383], ["O", "2i", 0.2588, -0.0057, 0.9587], ["O", "2i", 0.3652, 0.6764, 0.622], ["O", "2i", 0.3717, 0.792, 0.2889]], "relaxed_in": "r²SCAN", "starting_structure": "a calculated one from the Materials Project"}, "values": {"r²SCAN_gap_without_the_coupling_eV": 3.12, "r²SCAN_gap_with_the_coupling_eV": 2.99, "valence_top_at": "zone-boundary point k = (0, 0.5, −0.5)", "conduction_bottom_at": "near k = (−0.12, 0.1, 0.19)", "valence_spin_splitting_meV": 0, "valence_spin_splitting_coefficient_α_eV_Å": 0, "conduction_spin_splitting_meV": 0, "conduction_spin_splitting_coefficient_α_eV_Å": 0}, "ground_state": {"method": "r²SCAN", "program": "dft", "energy_above_hull_meV_per_atom": 0, "magnetic_order": "none"}, "notes_on_the_results": {"notes": ["Without the coupling, neither edge is a threefold level that lies clear of the other bands, so no split-off energy is given.", "The remaining notes are on the crystal's structure and ground state.", "Without spin–orbit coupling, a wide gap in r²SCAN of an oxide of Bi is typically within about 10% of the measured edge of absorption."]}, "run_times": {"this_property": ["r²SCAN+SOC single point with band energies (16 atoms, 36 k-points, with a search for the band edges over many further k-points): 21 s on 16 vCPUs (AMD EPYC)."]}}